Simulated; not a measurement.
{"formula": "Ba2NiOsO6", "space_group": "Fm-3m", "property": "optical response and colour of a metal", "method": {"name": "r²SCAN+U (U = 2.4 eV on Ni)", "program": "dft", "known_error": "In our tests on 21 metals, its reflectance near 633 nm missed the measured one by 4 percentage points in the median, but by 19 to 28 in copper, TiN and AuAl₂, and in an earlier test by 38 in VN."}, "notes": ["The spectrum is that of independent particles, without local fields or spin–orbit coupling. The free electrons' damping isn't calculated, but taken as 0.1 eV. The transitions between bands are smeared by 0.1 eV, and their lifetimes, which would smooth peaks and dips, are left out.", "A reflectance is a flat surface's at normal incidence, and the colour is that of its mirror reflection in daylight. They and ε are means over polarisations. The film is free-standing and has that mean ε, and the sunlight is AM1.5G. The sphere is far smaller than the wavelength, and a value for a range is a mean over photon energy.", "These are the figures of the magnetic order that is given, and can change much with that order. The plasma energy and colour can be far off if the moments are false.", "The lowest plasmon is taken as the first energy at which ε₁ rises through zero with an ε₂ under 2, or under 5 if that zero is sharp. The strongest peak of energy loss can lie far higher.", "The remaining notes are on the crystal's structure and ground state.", "The magnetic orders were compared without spin–orbit coupling, which is strong on Os, and can change which is lowest.", "r²SCAN+U can choose the wrong magnetic order, or give one to a crystal that really has none."], "caution": "The crystal's structure or ground state is in some doubt; see the notes after the results.", "structure": {"cell": {"a": 8.053}, "sites": [["Ba", "8c", 0.25, 0.25, 0.25], ["Ni", "4a", 0, 0, 0], ["Os", "4b", 0.5, 0.5, 0.5], ["O", "24e", 0.2601, 0, 0]], "relaxed_in": "r²SCAN+U (U = 2.4 eV on Ni)", "starting_structure": "a calculated one from the Open Quantum Materials Database"}, "values": {"unscreened_plasma_energy_of_free_electrons_eV": 1.44, "lowest_plasmon_eV": 0.74, "interband_onset_eV": null, "width_of_clear_window_above_plasmon_eV": 1.75, "reflectance_percent": {"450 nm": 29, "550 nm": 22, "633 nm": 20, "650 nm": 19}, "permittivity_at_633_nm": {"ε1": 6.8, "ε2": 0.44}, "interband_ε2": {"0.5 eV": 1.3, "0.75 eV": 0.08, "1 eV": 0.0, "1.25 eV": 0.0, "1.5 eV": 0.04, "2 eV": 0.46, "3 eV": 5.3, "5 eV": 0.64}, "colour_CIELAB": {"L*": 54, "a*": 1, "b*": -10, "C*": 10}, "sunlight_absorbed_by_an_opaque_piece_percent": 79, "daylight_through_a_10_nm_film_percent": 81, "absorption_of_a_small_sphere_in_water_um2_per_um3": {"400 to 700 nm": 3.5, "700 to 1350 nm": 0.32}, "mean_interband_ε2_from_800_to_2500_nm": 0.13}, "ground_state": {"method": "r²SCAN+U", "program": "dft", "energy_above_hull_meV_per_atom": 0, "magnetic_order": "ferromagnetic"}, "notes_on_the_results": {"notes": ["With the transitions between bands, the lowest plasmon lies at 0.74 eV, where the mean ε₁ rises through zero and ε₂, with the free electrons' part, is 0.59.", "Up to 8 eV, the mean ε₂ of the transitions between bands has local peaks of 9.5 at 3.4 eV and 4.7 at 6.3 eV. It is already over 1 at 0.3 eV, the lowest energy that is looked at, so no onset is given. But it falls under 1 higher up. Counting only energies below 5 eV, it stays there longest from 0.53 eV, and that stretch ends at 2.49 eV. It stays under 1 from the plasmon up to 2.49 eV, which is a clear window of 1.75 eV.", "Between 0.5 and 5 eV, a small sphere of it in water absorbs with its most prominent peak at 3.92 eV, where its cross-section for each volume is 59 μm² per μm³ and ε is 0.03 + 3.8i. The sphere's plasmon needs ε₁ near −3.5 and a small ε₂.", "The remaining notes are on the crystal's structure and ground state.", "The Os ions lie on a symmetry axis and, by a rough count from the net moment, may have their d level partly filled. Uniform strains that split it led to no clearly lower state, but no run started from a Jahn–Teller distortion that alternates from ion to ion. So r²SCAN+U could have missed a gap that needs such a distortion, or an order of the orbitals or charges.", "The crystal comes out as a metal with its U, which suits insulators: a U favours moments, and an order of charges or orbitals that would open a gap can be missed."]}, "run_times": {"this_property": ["r²SCAN+U single point with independent-particle optics (10 atoms, 864 k-points, 62 empty bands, spin-polarised): 48 min on 4 vCPUs (AMD EPYC)."]}}